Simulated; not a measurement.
{"formula": "MgTi2Co2", "space_group": "P4/mbm", "property": "electric field gradients and quadrupole couplings", "method": {"name": "r²SCAN", "program": "dft", "known_error": "In our tests on 74 crystals, none a known magnet or with a U, 83 quadrupole couplings lay typically 10% from the measured ones, but small ones can be far off, and in four salts with nearly degenerate d orbitals Fe's Mössbauer splittings were mostly 1.6 to 3 times too large."}, "notes": ["The gradients are for atoms at rest. Vzz is the tensor's principal value of largest size. A coupling is the size of eQVzz/h, for the isotope's tabulated quadrupole moment Q (Stone, IAEA, INDC(NDS)-0833, 2021).", "The remaining notes are on the crystal's structure and ground state.", "r²SCAN puts the magnetic metals Cr, Fe and Co too low in energy beside many of their compounds, so one that has been made can seem unstable, most of all where that element is among its competing phases."], "caution": "Some of these results are doubtful; see the notes after them.", "values": {"sites": {"Mg": {"Vzz_1e21_V_per_m2": 3.06, "asymmetry": 0.03, "isotope": "25Mg", "quadrupole_coupling_size_MHz": 14.7, "highest_NQR_line_MHz": 4.42}, "Ti": {"Vzz_1e21_V_per_m2": 3.37, "asymmetry": 0.3, "isotope": "49Ti", "quadrupole_coupling_size_MHz": 20.1, "highest_NQR_line_MHz": 4.27}, "Co": {"Vzz_1e21_V_per_m2": 2.42, "asymmetry": 0.7, "Vzz_axis": "along c", "isotope": "59Co", "quadrupole_coupling_size_MHz": 24.6, "highest_NQR_line_MHz": 5.0}}}, "structure": {"cell": {"a": 7.088, "c": 2.86}, "sites": [["Mg", "2a", 0, 0, 0], ["Ti", "4h", 0.1531, 0.6531, 0.5], ["Co", "4g", 0.3622, 0.8622, 0]], "relaxed_in": "r²SCAN", "starting_structure": "a calculated one from the Alexandria database"}, "ground_state": {"method": "r²SCAN", "program": "dft", "energy_above_hull_meV_per_atom": 184, "magnetic_order": "antiferromagnetic"}, "notes_on_the_results": {"notes": ["By Löwdin's projections, Co's d orbitals hold 7.96 electrons, and dxy + dx²−y² − (dxz + dyz)/2 − dz² is +0.11, with z along the axis of Vzz. These counts move charge from anions to cations, so they compare only between sites with like neighbours, and to about 0.03 electron. A positive imbalance makes Vzz more positive, but uneven p orbitals, which aren't counted, often outweigh it.", "At Mg and Ti, a coarser mesh of k-points may change the gradient by up to a quarter, or by 0.04 × 10²¹ V/m² where it is small.", "The gradients are those of the magnetic state, whose order, uneven filling of the orbitals or slight distortion can give a site a gradient or an asymmetry that the structure's symmetry forbids. Where it makes a site's atoms differ, the largest is given. Vzz runs from +2.33 to +2.42 at Co and from +3.10 to +3.37 at Ti. An NQR line leaves out the hyperfine field of that order, which would split it.", "The remaining notes are on the crystal's structure and ground state.", "DFT often gives a metal weak moments that the real one lacks, so this one's may not be real."]}, "run_times": {"this_property": ["r²SCAN single point with electric field gradients, 2 runs (20 atoms, spin-polarised): 2.0 min (320 k-points) and 2.7 min (768 k-points) on 16 vCPUs (AMD EPYC).", "r²SCAN single point (20 atoms, 320 k-points, spin-polarised): 94 s on 16 vCPUs (AMD EPYC).", "Together these used 1.7 vCPU-hours."]}}